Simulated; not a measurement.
{"material": "amorphous SiO₂/largely crystalline HfO₂ with an oxide layer of 75% Li and 25% W", "family": "dipole layers between amorphous silica and largely crystalline hafnia", "design": {"dopant": "Li", "codopant": "W", "share": 25}, "added_cations_1e14_per_cm2": {"Li": 5.44, "W": 1.81}, "method": "Learned potentials made this structure. NEP89 quenched the two films, and PET-MAD relaxed them, and then, with every mass set to 25 u, melted the middle of the stack at 5000 K, held it at 3200 K for 4.5 ps, cooled it to 1400 K in 9 ps and then to 100 K, and relaxed it. r²SCAN at 500 eV (PAW, Γ point, dipole correction) then relaxed it for up to 12 steps, towards 0.12 eV/Å. Atoms tagged 0 stayed where the potentials put them, and those tagged 2 moved as one body. The undoped stacks' and crystalline oxides' values were calculated beforehand in the DFT code, with the same PAW files. A threshold shift is the vacuum step of a blank, which is the same stack with a layer of HfO₂, less this stack's.", "check_against_measurements": "This method missed its check: for six elements, differences between mean shifts were 0.32 V off, where 0.25 was allowed and predicting no change gives 0.44. That supports a large change's direction, and not its size. The other quantities are unchecked. No measured shift was compared for Li. No measured shift was compared for W.", "limits": "There is no silicon channel, gate metal or fixed charge, and the layer was put at the interface by hand. The potentials have no explicit long-range electrostatics. PET-MAD's energies favour large dipoles more than r²SCAN's do, so it probably exaggerates differences between layers. The slab's free faces can set its gap. The melt's height is fixed by an assumed volume for each oxide, which the added thickness mostly repeats.", "note": "This is one small glass. Its step scatters from glass to glass by 0.6 to 1.2 V, depending on the layer, so only the mean of many is a prediction. A state's shares are as the DFT code divides it among the atoms, and another division would give other shares.", "zero_of_the_shifts": "The blank only adds HfO₂ to HfO₂, which should shift nothing, yet its vacuum step lies 0.26 ± 0.05 V from that of the stack with no layer, for an unknown cause. So the zero of these shifts is unsure by about that much, and those from the blank were mostly more negative than the measured ones.", "threshold_shift_of_all_cells_V": {"mean": -0.741, "standard_error": 0.079, "cells": 127, "mean_from_the_stack_with_no_layer": -0.474}, "r2SCAN": {"vacuum_step_hafnia_less_silica_eV": 0.021, "slab_gap_eV": 2.428, "highest_filled_state_shares": {"O": 0.95, "Si": 0.0, "Hf": 0.05, "Li": 0.0, "W": 0.0}, "lowest_empty_state_shares": {"O": 0.39, "Si": 0.01, "Hf": 0.04, "Li": 0.0, "W": 0.56}, "threshold_shift_V": -1.917, "largest_force_left_eV_per_angstrom": 0.117, "dopants": {"Li": {"effective_coordination_number": 3.1, "oxygen_bond_angstrom": 1.984, "share_of_its_oxygens_on_Si": 0.84, "share_of_its_oxygens_on_Hf": 0.32}, "W": {"effective_coordination_number": 5.35, "oxygen_bond_angstrom": 1.886, "share_of_its_oxygens_on_Si": 0.5, "share_of_its_oxygens_on_Hf": 0.67}}, "Si_O_Si_bridges": 39, "oxygens_on_one_Si": 18, "O_O_bonds": 0}, "structure_from_the_learned_potentials": {"cell_angstrom": [10.5, 10.5, 28.0], "elements": "O O O O Si Si O Si Si Si Si O O Si O O O O Si O O O Si O O O Si Si O Si Si Si Si O O O O Si O O O Si O Si O O O O Si O O O O O O Si Si O Si O O O O O Si O O O O Si O O Hf O O O O O O O O O O O O O O Hf O Hf O Hf O O Hf O O O O O Hf Hf O Hf O O O O O Hf O Hf Hf Hf O Hf O Hf O Hf O O O O O O Hf Hf Hf O Hf O O O Hf Hf Hf O O O O Hf Hf O Li W O W O O O O Li O Li O Li O Li Li O", "tags": "11100110101111110100100100100100010101110111101110000011010011101010010111211112112221122211221212112121222222211222121212121112221211212112111211111111111111111", "positions_angstrom": [[1.578, 4.133, 10.904], [2.263, 8.659, 11.476], [2.948, 5.49, 16.731], [1.158, 9.436, 7.092], [10.282, 9.322, 7.898], [7.649, 6.878, 15.041], [4.29, 9.867, 10.429], [3.871, 9.848, 6.406], [1.158, 3.328, 12.259], [7.702, 5.45, 6.357], [3.551, 0.322, 9.281], [3.989, 7.083, 10.413], [0.898, 6.659, 10.33], [0.904, 7.751, 11.565], [4.738, 8.391, 12.553], [6.78, 4.322, 17.129], [6.388, 6.367, 6.158], [0.918, 8.798, 16.376], [8.786, 3.986, 8.75], [4.925, 8.612, 6.236], [10.235, 4.649, 9.054], [4.45, 1.598, 8.727], [5.206, 7.167, 6.919], [7.205, 0.508, 14.273], [5.641, 7.363, 8.484], [8.546, 9.056, 5.318], [3.86, 8.494, 11.191], [4.771, 2.083, 7.214], [7.656, 3.997, 5.623], [1.148, 5.144, 9.707], [1.164, 9.407, 5.48], [3.706, 4.853, 7.814], [9.131, 0.048, 5.721], [4.799, 4.947, 9.03], [3.899, 6.18, 6.878], [8.307, 3.274, 10.112], [9.299, 10.493, 7.35], [8.771, 2.236, 11.281], [4.966, 1.654, 13.05], [3.808, 6.396, 14.148], [9.624, 7.906, 7.437], [9.28, 9.62, 10.66], [9.487, 2.568, 14.967], [6.527, 1.725, 13.463], [2.253, 2.112, 12.573], [0.422, 7.996, 5.072], [2.164, 0.806, 9.873], [6.57, 6.325, 10.655], [5.289, 6.335, 9.752], [3.931, 3.467, 6.982], [6.352, 2.299, 7.082], [4.395, 0.877, 6.171], [0.125, 0.099, 5.014], [2.744, 9.601, 5.221], [10.077, 9.801, 14.422], [3.493, 1.99, 13.746], [9.46, 7.758, 5.802], [10.42, 9.538, 9.439], [7.792, 2.586, 6.428], [8.871, 6.288, 5.581], [7.485, 2.077, 12.206], [9.224, 0.773, 10.693], [7.942, 8.84, 10.509], [8.246, 1.367, 5.439], [4.83, 7.637, 14.016], [8.867, 2.793, 7.639], [3.573, 3.438, 14.429], [2.251, 5.004, 8.513], [7.91, 5.144, 7.963], [0.017, 2.771, 16.293], [3.472, 9.816, 7.994], [0.786, 6.409, 15.348], [2.89, 9.609, 15.867], [5.942, 6.462, 18.744], [1.516, 9.514, 22.983], [3.035, 8.16, 17.424], [1.444, 3.519, 16.306], [9.565, 7.423, 17.742], [4.656, 8.721, 15.226], [6.759, 6.016, 22.986], [2.04, 8.76, 14.171], [6.674, 3.057, 14.452], [1.831, 7.764, 21.166], [9.574, 9.519, 22.933], [9.57, 6.023, 22.941], [10.474, 1.232, 16.849], [0.59, 2.831, 18.792], [5.611, 0.766, 22.554], [4.361, 4.273, 20.973], [8.203, 6.02, 21.464], [7.091, 7.4, 16.465], [8.891, 0.469, 15.456], [4.361, 0.766, 20.968], [7.086, 4.268, 21.17], [9.622, 4.25, 18.946], [7.085, 0.768, 21.17], [9.411, 3.882, 16.913], [4.317, 6.026, 22.931], [5.796, 2.182, 18.968], [4.348, 4.383, 18.288], [5.615, 4.268, 22.558], [4.217, 0.803, 18.81], [7.085, 7.768, 21.172], [6.078, 4.207, 19.116], [1.834, 0.766, 21.166], [9.613, 0.768, 20.98], [9.573, 2.518, 22.935], [6.76, 9.518, 22.986], [1.831, 4.27, 21.16], [2.949, 9.516, 21.45], [4.318, 9.519, 22.923], [1.24, 0.769, 18.763], [2.481, 5.051, 14.86], [0.368, 0.766, 22.561], [9.612, 4.27, 20.981], [5.61, 7.767, 22.558], [0.411, 9.519, 18.928], [0.369, 4.267, 22.562], [0.657, 6.995, 12.956], [0.366, 7.765, 22.564], [2.924, 9.928, 19.439], [1.515, 6.013, 22.984], [7.833, 9.454, 19.348], [1.516, 2.52, 22.977], [8.2, 5.72, 19.323], [2.92, 2.365, 19.287], [7.36, 0.736, 18.433], [2.951, 6.018, 21.453], [8.201, 9.518, 21.462], [4.318, 2.518, 22.922], [2.232, 4.182, 18.28], [6.759, 2.517, 22.982], [5.646, 10.354, 17.81], [0.64, 5.488, 18.523], [8.203, 2.517, 21.46], [0.917, 7.765, 18.229], [2.95, 2.519, 21.448], [2.695, 0.614, 17.31], [8.227, 2.67, 19.302], [9.613, 7.765, 20.98], [2.808, 6.101, 19.334], [4.114, 6.582, 17.999], [7.77, 7.608, 18.414], [4.36, 7.766, 20.97], [6.949, 7.699, 11.862], [7.735, 3.585, 15.85], [1.066, 4.317, 13.513], [0.419, 8.099, 14.673], [10.277, 8.941, 11.741], [8.097, 9.973, 16.891], [3.134, 0.722, 14.648], [6.429, 7.163, 13.968], [2.022, 0.277, 11.673], [10.152, 2.739, 11.969], [7.537, 7.422, 9.389], [7.618, 1.927, 16.669], [10.126, 5.553, 13.948], [9.011, 7.533, 14.492], [6.268, 9.409, 16.186], [0.456, 1.016, 9.475], [8.062, 5.273, 14.981]]}, "structure_after_r2SCAN": {"cell_angstrom": [10.5, 10.5, 28.0], "elements": "O O O O Si Si O Si Si Si Si O O Si O O O O Si O O O Si O O O Si Si O Si Si Si Si O O O O Si O O O Si O Si O O O O Si O O O O O O Si Si O Si O O O O O Si O O O O Si O O Hf O O O O O O O O O O O O O O Hf O Hf O Hf O O Hf O O O O O Hf Hf O Hf O O O O O Hf O Hf Hf Hf O Hf O Hf O Hf O O O O O O Hf Hf Hf O Hf O O O Hf Hf Hf O O O O Hf Hf O Li W O W O O O O Li O Li O Li O Li Li O", "tags": "11100110101111110100100100100100010101110111101110000011010011101010010111211112112221122211221212112121222222211222121212121112221211212112111211111111111111111", "positions_angstrom": [[1.582, 4.151, 10.912], [2.268, 8.668, 11.463], [2.989, 5.544, 16.77], [1.158, 9.436, 7.092], [10.282, 9.322, 7.898], [7.668, 6.937, 15.076], [4.315, 9.856, 10.423], [3.871, 9.848, 6.406], [1.174, 3.368, 12.292], [7.702, 5.45, 6.357], [3.566, 0.314, 9.29], [3.997, 7.084, 10.424], [0.895, 6.664, 10.328], [0.914, 7.752, 11.576], [4.74, 8.41, 12.565], [6.796, 4.368, 17.185], [6.388, 6.367, 6.158], [0.924, 8.834, 16.409], [8.786, 3.986, 8.75], [4.925, 8.612, 6.236], [10.237, 4.651, 9.049], [4.45, 1.598, 8.727], [5.206, 7.167, 6.919], [7.237, 0.563, 14.313], [5.641, 7.363, 8.484], [8.546, 9.056, 5.318], [3.867, 8.498, 11.205], [4.771, 2.083, 7.214], [7.656, 3.997, 5.623], [1.146, 5.148, 9.713], [1.164, 9.407, 5.48], [3.706, 4.853, 7.814], [9.131, 0.048, 5.721], [4.807, 4.959, 9.021], [3.899, 6.18, 6.878], [8.322, 3.271, 10.115], [9.299, 10.493, 7.35], [8.784, 2.257, 11.315], [4.988, 1.7, 13.101], [3.831, 6.45, 14.192], [9.624, 7.906, 7.437], [9.278, 9.633, 10.671], [9.505, 2.628, 15.009], [6.55, 1.782, 13.518], [2.282, 2.166, 12.598], [0.422, 7.996, 5.072], [2.187, 0.793, 9.905], [6.581, 6.351, 10.651], [5.293, 6.341, 9.759], [3.931, 3.467, 6.982], [6.352, 2.299, 7.082], [4.395, 0.877, 6.171], [0.125, 0.099, 5.014], [2.744, 9.601, 5.221], [10.082, 9.833, 14.454], [3.51, 2.044, 13.787], [9.46, 7.758, 5.802], [10.407, 9.561, 9.436], [7.792, 2.586, 6.428], [8.871, 6.288, 5.581], [7.496, 2.126, 12.239], [9.234, 0.784, 10.745], [7.928, 8.872, 10.506], [8.246, 1.367, 5.439], [4.847, 7.694, 14.054], [8.867, 2.793, 7.639], [3.588, 3.494, 14.465], [2.251, 5.004, 8.513], [7.91, 5.144, 7.963], [0.036, 2.831, 16.334], [3.472, 9.816, 7.994], [0.81, 6.447, 15.375], [2.893, 9.67, 15.91], [5.974, 6.543, 18.779], [1.558, 9.592, 23.034], [3.047, 8.216, 17.459], [1.46, 3.583, 16.341], [9.6, 7.51, 17.81], [4.665, 8.791, 15.247], [6.8, 6.094, 23.037], [2.048, 8.827, 14.19], [6.692, 3.108, 14.502], [1.872, 7.842, 21.218], [9.615, 9.597, 22.985], [9.612, 6.101, 22.992], [10.485, 1.298, 16.901], [0.622, 2.909, 18.839], [5.653, 0.844, 22.606], [4.402, 4.351, 21.024], [8.244, 6.097, 21.515], [7.126, 7.475, 16.496], [8.922, 0.521, 15.51], [4.402, 0.844, 21.019], [7.128, 4.346, 21.222], [9.648, 4.318, 18.999], [7.127, 0.845, 21.221], [9.433, 3.94, 16.96], [4.358, 6.104, 22.982], [5.831, 2.26, 19.031], [4.371, 4.472, 18.367], [5.656, 4.346, 22.609], [4.255, 0.883, 18.855], [7.126, 7.846, 21.224], [6.105, 4.286, 19.18], [1.876, 0.844, 21.217], [9.655, 0.846, 21.031], [9.614, 2.595, 22.986], [6.801, 9.596, 23.037], [1.873, 4.348, 21.212], [2.99, 9.593, 21.501], [4.359, 9.597, 22.974], [1.283, 0.84, 18.827], [2.504, 5.107, 14.909], [0.41, 0.844, 22.612], [9.654, 4.348, 21.032], [5.652, 7.845, 22.61], [0.471, 9.586, 18.962], [0.41, 4.344, 22.613], [0.688, 7.023, 12.976], [0.408, 7.843, 22.616], [2.962, 10.01, 19.492], [1.557, 6.09, 23.036], [7.869, 9.529, 19.399], [1.557, 2.598, 23.028], [8.234, 5.795, 19.366], [2.951, 2.432, 19.333], [7.394, 0.811, 18.486], [2.993, 6.095, 21.504], [8.242, 9.596, 21.513], [4.36, 2.596, 22.973], [2.257, 4.257, 18.328], [6.801, 2.595, 23.033], [5.68, 10.426, 17.854], [0.662, 5.55, 18.551], [8.245, 2.595, 21.512], [0.956, 7.816, 18.3], [2.992, 2.597, 21.499], [2.73, 0.67, 17.352], [8.261, 2.74, 19.351], [9.655, 7.842, 21.031], [2.81, 6.2, 19.376], [4.14, 6.647, 18.053], [7.8, 7.686, 18.456], [4.402, 7.844, 21.021], [6.943, 7.728, 11.889], [7.762, 3.645, 15.902], [1.083, 4.366, 13.536], [0.442, 8.143, 14.713], [10.269, 8.923, 11.728], [8.124, 10.03, 16.936], [3.12, 0.78, 14.678], [6.45, 7.236, 13.997], [2.092, 0.305, 11.734], [10.174, 2.764, 11.979], [7.513, 7.469, 9.402], [7.649, 1.982, 16.719], [10.136, 5.601, 13.972], [9.04, 7.56, 14.509], [6.286, 9.474, 16.238], [0.471, 1.013, 9.552], [8.054, 5.329, 15.027]]}, "run_times": ["melt and quench of 2 cells with the learned potential PET-MAD, 64 runs (161 atoms): 2,930 to 5,419 s each on 4 vCPUs (AMD EPYC, Intel Xeon).", "r²SCAN relaxation, 127 runs (161 atoms): 95 to 744 s each on 16 vCPUs (AMD EPYC, Intel Xeon).", "HSE06 single point, 4 runs (161 atoms): 447 to 603 s each on 16 vCPUs (AMD EPYC, Intel Xeon)."]}